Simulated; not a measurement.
{"material": "amorphous Ge₁₅Se₈₅", "family": "infrared chalcogenide glasses", "design": {"base": "Se", "second": "Ge", "second_percent": 15, "third": null, "third_percent": 0, "fourth": null, "fourth_percent": 0}, "nominal_atomic_percent": {"Ge": 15.0, "Se": 85.0}, "method": "A learned potential (a NEP) cooled 6 melts of about 100 atoms (starting temperature 1200 K) at 0.7 K/ps, under 0.3 GPa, and another, PET-MAD, annealed them. r²SCAN+rVV10 then relaxed each glass's atoms and volume at 0 K. The melts were cooled under a load, which was chosen to bring six trial glasses near their measured densities. So fast a quench leaves more disorder than a real glass has, and the composition may really crystallise or unmix. VASP then calculated the cells in r²SCAN+rVV10 at one k-point, without spin. A cell counts as relaxed if no force is over 0.15 eV/Å. A learned potential proposes how the ions follow a strain or a field, and directions in which it slides are pinned. That can leave one cell's modulus a fifth too high. The moduli are Voigt's averages, an upper bound. Neighbours are counted within 0.4 Å of the sum of their covalent radii but not across four-membered rings, and their means are over the atoms. The mean bond length averages each kind of bond's median. The formation energy is from the elements' crystals and molecules, whose runs had their own cutoff and k-meshes, with no correction. The electrons' responses are plain r²SCAN's. The spectrum is of independent electrons on a finer mesh, with the empty bands raised by HSE06's shift. Tauc's line is fitted where α is 100,000 to 400,000 per cm. The index is at 1550 nm, from that spectrum alone. The index leaves out the defects' absorption, below the Tauc gap or under 0.25 eV in r²SCAN. A nearly gapless cell's index can be a fifth from the others'.", "check_against_measurements": {"summary": "Against measurements on chalcogenide films and glasses, this method's mean error, and its root-mean-square error in a change, were: density 3% low and 4% (32 cases, and 1 with no value); Young's modulus 14% low and 20% (32 cases); index 7% high and 11% (18 cases); dielectric constant κ 4% high and 24% (8 cases, and 2 with no value); Tauc gap 22% low and 29% (27 cases). Over amorphous materials of all sorts, they were 1% high and 2% for 50 bond lengths, and 1% high and 13% for 53 coordination numbers. Between like materials the Tauc gap did no better than predicting no change. There were too few cases to judge dielectric constant κ. No formation energy or thermal conductivity was compared.", "properties": {"density": {"bar": "met", "least_change_taken_as_resolved": "10%"}, "Young's modulus": {"bar": "missed, with an error in a change of 20%, against a bar of 13% and 44% for predicting no change", "least_change_taken_as_resolved": "22%"}, "refractive index": {"bar": "missed, with an error in a change of 11%, against a bar of 3.5% and 22% for predicting no change", "least_change_taken_as_resolved": "13%"}, "mean bond length": {"bar": "missed, with an error in a change of 2.7% among films, against a bar of 2% and 22% for predicting no change", "least_change_taken_as_resolved": "4%"}, "mean coordination number": {"bar": "missed, with an error in a change of 13% (15% among films), against a bar of 10% and 69% for predicting no change", "least_change_taken_as_resolved": "17%"}}, "failed": {"Tauc gap, between like materials": "an error in a change of 29%, against a bar of 9% and 24% for predicting no change"}}, "remarks": ["Tauc's line is fitted to the cells' mean r²SCAN spectrum of independent electrons, raised by that much, where α is 100,000 to 400,000 cm⁻¹."], "density_g_per_cm3": {"mean": 4.236, "standard_error": 0.032, "cells": 6}, "youngs_modulus_gpa": {"mean": 13.962, "standard_error": 0.55, "cells": 6}, "refractive_index": {"mean": 2.572, "standard_error": 0.035, "cells": 4}, "static_dielectric_constant": {"mean": 8.296, "standard_error": 0.439, "cells": 4}, "tauc_gap_ev": {"mean": 1.543, "standard_error": 0.043, "cells": 4}, "mean_coordination": {"mean": 2.303, "standard_error": 0.003, "cells": 6}, "mean_bond_length_angstrom": {"mean": 2.373, "standard_error": 0.001, "cells": 6}, "formation_energy_ev_per_atom": {"mean": -0.045, "standard_error": 0.002, "cells": 6}, "reuss_lower_bound_on_youngs_modulus_gpa": 12.703, "neighbours": {"Ge": {"Se": {"number": 4.0, "median_distance_angstrom": 2.386}}, "Se": {"Ge": {"number": 0.706, "median_distance_angstrom": 2.386}, "Se": {"number": 1.298, "median_distance_angstrom": 2.359}}}, "spectrum": {"note": "Near and below the gap it includes the defect states that so fast a quench leaves.", "photon_energy_ev": [0.5, 1.0, 1.5, 2.0, 2.5, 3.0, 3.5, 4.0, 4.5], "epsilon_2": [0.0, 0.0, 0.078, 0.971, 3.421, 5.476, 6.749, 7.012, 6.358]}, "notes_on_the_results": {"remarks": ["HSE06's highest filled and lowest empty levels at Γ, which may be a defect's, lie 1.98, 1.83, 1.72, 1.36 eV apart in the cells. It puts the six levels on each side of the gap 0.62 eV further apart, on average, than r²SCAN does.", "The cells' own indices are 2.479, 2.613, 2.554, 2.638, and those cells' mean density is 4.251 g/cm³."]}, "run_times": ["melt and quench on a learned NEP in LAMMPS, and an anneal on PET-MAD-S 1.6, 6 runs (100 atoms): 834 to 2,710 s each on 4 vCPUs (AMD EPYC, Intel Xeon).", "r²SCAN+rVV10 relaxation in VASP, 6 runs (100 atoms): 252 to 1,054 s each on 16 vCPUs (AMD EPYC, Intel Xeon).", "r²SCAN response to a field in VASP, 4 runs (100 atoms): 1,170 to 2,705 s each on 16 vCPUs (AMD EPYC, Intel Xeon).", "r²SCAN+rVV10 force constants in VASP, 4 runs (100 atoms): 428 to 719 s each on 16 vCPUs (AMD EPYC, Intel Xeon).", "r²SCAN+rVV10 elastic constants in VASP, 6 runs (100 atoms): 674 to 1,394 s each on 16 vCPUs (AMD EPYC, Intel Xeon).", "HSE06 levels in VASP, 4 runs (100 atoms): 200 to 323 s each on 16 vCPUs (AMD EPYC).", "r²SCAN optical spectrum in VASP, 4 runs (100 atoms): 406 to 716 s each on 16 vCPUs (AMD EPYC, Intel Xeon)."]}